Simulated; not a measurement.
{"formula": "SrFeGe", "space_group": "P4/nmm", "property": "plasma frequency and Fermi velocity", "method": {"name": "r²SCAN", "program": "The DFT code and BoltzTraP2 26.3.1", "known_error": "In our tests on 28 metals, its plasma frequencies missed the measured ones by 13% in the median and were mostly too high, most of all in the magnets Fe and FeSn, at 1.7 and 2.6 times the measured."}, "notes": ["BoltzTraP2 interpolated the bands from 980 irreducible k-points. The sums over the Fermi surface are at 300 K, without spin–orbit coupling, averaged over magnetic domains. The plasma frequency is Drude's, unscreened. All electrons are taken to have one mean free path λ, which isn't calculated. Correlations that make electrons heavier are left out.", "These are the figures of the magnetic order that is given, and can change much with that order.", "The remaining notes are on the crystal's structure and ground state.", "r²SCAN puts the magnetic metals Cr, Fe and Co too low in energy beside many of their compounds, so one that has been made can seem unstable, most of all where that element is among its competing phases.", "r²SCAN can give a metal moments that are too large, or that the real one lacks, and can choose the wrong order."], "caution": "Some of these results are doubtful; see the notes after them.", "values": {"plasma_frequency_eV": 0.51, "rms_fermi_velocity_1e5_m_per_s": 2.28, "resistivity_times_mean_free_path_1e-16_ohm_m2": 503, "lowest_plasma_frequency_eV": 0.23, "highest_plasma_frequency_eV": 0.6, "resistivity_times_mean_free_path_along_best_axis_1e-16_ohm_m2": 375, "resistivity_times_mean_free_path_along_worst_axis_1e-16_ohm_m2": null}, "structure": {"origin_choice": 2, "cell": {"a": 4.317, "c": 7.321}, "sites": [["Sr", "2c", 0.25, 0.25, 0.3234], ["Fe", "2a", 0.75, 0.25, 0], ["Ge", "2c", 0.25, 0.25, 0.8128]], "relaxed_in": "r²SCAN", "starting_structure": "a guess, made by putting other elements into a known structure and scaling its cell"}, "ground_state": {"method": "r²SCAN", "program": "dft", "energy_above_hull_meV_per_atom": 160, "magnetic_order": "antiferromagnetic"}, "notes_on_the_results": {"notes": ["The plasma frequency is 0.60 eV in the ab plane and 0.23 along c, with a root mean square of 0.51. On their own k-mesh, these sums have 0.043 states per eV and atom at the Fermi level.", "The resistivity times λ is 375 × 10⁻¹⁶ Ω m² in the ab plane and 1600 along c, with a harmonic mean of 503. A product of over 999 isn't given as a value, since it is only rough, and the k-mesh's noise can make it far too low.", "In this method it has few carriers, whose number rests on a slight overlap of the bands, so these figures are only rough.", "The remaining notes are on the crystal's structure and ground state.", "In its magnetic order, a distortion strains the crystal by up to 1.4%, which is averaged out in the structure that is given."]}, "run_times": {"this_property": ["r²SCAN single point with band energies, 8 runs (12 atoms, 320 k-points, spin-polarised): from 31 s (bands at 54 k-points) to 82 s (bands at 320 k-points) on 16 vCPUs (AMD EPYC), summing to 7.8 min.", "BoltzTraP2, band interpolation and Boltzmann transport, 4 runs (12 atoms): from 3 s (12 bands, 54 irreducible k-points) to 6 s (10 bands, 980 irreducible k-points) on 4 vCPUs (Intel Xeon), summing to 19 s.", "Together these used 2.1 vCPU-hours."]}}